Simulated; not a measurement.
{"formula": "GdFe3(BO3)4", "space_group": "R32", "property": "the band gap in LAK, TASK, mTASK or HLE17, semilocal stand-ins for a hybrid", "method": {"name": "a meta-GGA made for gaps, starting from the crystal as relaxed in r²SCAN+U (U = 2.5 eV on Fe)", "program": "VASP 6.6.1", "settings": {"functional": "TASK"}, "in_general": "Each meta-GGA is self-consistent on the ground state's structure and magnetic order, without spin–orbit coupling. Against measured gaps, our mean signed errors for s–p semiconductors and for insulators over 4.5 eV were: TASK +0.1 and −0.5 eV, mTASK +0.4 and +0.5, LAK −0.2 and −2.4, HLE17 −0.3 and −1.7, and r²SCAN −0.6 and −2.5. All were low for oxides with empty d shells, and TASK averaged −0.7 in oxides and fluorides. VASP gives the levels, and our own scripts find the band edges. Any check in GPAW calls Libxc through a wrapper of our own for LAK and HLE17, and makes some of its PAW files afresh."}, "structure": {"cell": {"a": 9.578, "c": 7.6}, "sites": [["Gd", "3a", 0, 0, 0], ["Fe", "9d", 0.5488, 0, 0], ["B", "3b", 0, 0, 0.5], ["B", "9e", 0.4489, 0, 0.5], ["O", "9e", 0.5923, 0, 0.5], ["O", "9e", 0.8562, 0, 0.5], ["O", "18f", 0.0237, 0.2112, 0.1826]], "relaxed_in": "r²SCAN+U (U = 2.5 eV on Fe)", "starting_structure": "a measured one from the Crystallography Open Database"}, "values": {"band_gap_in_TASK_in_eV": null, "excess_of_the_least_direct_gap_over_the_band_gap_in_TASK_in_eV": null}, "notes_on_the_results": {"notes": ["Band gap in TASK, by VASP, on the structure and in the magnetic order that r²SCAN+U gave: not settled, since the electrons did not reach self-consistency."]}, "run_times": {"this_calculation": ["VASP, TASK ground state and band-edge search, including its r²SCAN start, with its SCF unconverged (40 atoms, 3×3×3 k-mesh, spin-polarised): 2.2 h on 16 vCPUs (Intel Xeon)."]}}